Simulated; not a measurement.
{"formula": "P4N4Br8", "space_group": "P4_2/n", "property": "effective masses", "method": {"name": "r²SCAN+rVV10 without spin–orbit coupling or phonons, as the bare bands' conductivity masses, averaged over each edge's carriers at 300 K", "program": "The DFT code and BoltzTraP2 26.3.1"}, "notes": ["A carrier's mass is the harmonic mean over directions.", "The distance to the next band is the least at one k-point, among the states within 0.1 eV of the edge.", "A density-of-states mass gives the effective density of states at 300 K, and can lie under the conductivity mass where a band isn't parabolic.", "Spin–orbit coupling splits a degenerate valence top, and can make the holes' density-of-states mass lighter.", "Coordinates of k are in the reciprocal axes of the conventional cell.", "The remaining notes are on the crystal's structure and ground state.", "In a crystal of molecules, the gap in r²SCAN+rVV10 was typically 35 to 45% narrower than by G₀W₀ in our tests."], "caution": "Some of these results are doubtful; see the notes after them.", "values": {"electron_mass_mₑ": 1.2, "electron_masses_by_direction_mₑ": {"in the ab plane": 1.2, "along c": 1.3}, "electron_density_of_states_mass_mₑ": 1.8, "effective_density_of_conduction_states_at_300_K_per_cm3": 6e+19, "conduction_bottom_at": "near k = (0, 0, 0.33)", "distance_to_the_next_conduction_band_eV": 0.0, "hole_mass_mₑ": 18, "hole_masses_by_direction_mₑ": {"in the ab plane": 15, "along c": 26}, "hole_density_of_states_mass_mₑ": 13, "effective_density_of_valence_states_at_300_K_per_cm3": 1.2e+21, "valence_top_at": "M", "distance_to_the_next_valence_band_eV": 0.0}, "structure": {"origin_choice": 2, "cell": {"a": 11.167, "c": 6.183}, "sites": [["P", "8g", 0.0801, 0.2043, 0.1921], ["N", "8g", 0.1168, 0.3403, 0.1673], ["Br", "8g", 0.0548, 0.14, 0.862], ["Br", "8g", 0.0985, 0.8078, 0.6632]], "relaxed_in": "r²SCAN+rVV10", "starting_structure": "a measured one from the Crystallography Open Database"}, "ground_state": {"method": "r²SCAN+rVV10", "program": "dft", "energy_above_hull_meV_per_atom": 0, "magnetic_order": "none"}, "notes_on_the_results": {"notes": ["Two bands meet at the valence top, to within 5 meV."], "on_the_method": {"known_error": "We have no test on crystals of molecules or on bands as narrow as its holes', whose masses depend strongly on the functional, and whose real carriers often hop as small polarons."}}, "run_times": {"this_property": ["r²SCAN+rVV10 single point with band energies, 6 runs (32 atoms, 12 k-points): from 7 s (bands at 15 k-points) to 57 s (bands at 48 k-points) on 16 vCPUs, summing to 3.8 min.", "r²SCAN+rVV10 single point with band energies (32 atoms, 12 k-points, bands at 2 k-points): 22 s on 4 vCPUs (AMD EPYC).", "BoltzTraP2, band interpolation and Boltzmann transport (32 atoms, 16 bands, 394 irreducible k-points): 10 s on 4 vCPUs (AMD EPYC).", "Together these used 63 vCPU-minutes."]}}